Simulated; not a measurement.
{"what": "Modifying a surface, as before an etch: added Br, on bare W(110)", "coverage": "12 Br atoms in the cell, which is 14.2 per nm², or 1 for each (1×1) cell of the unreconstructed face", "series": "The coverage changes, through 1, 3, 4, 6, 9 and 12 in the cell.", "method": "Plane-wave PAW DFT in our DFT code, with a smooth cutoff centred on 570 eV, a shifted 4×4 mesh, a dipole correction, and Gaussian smearing of 0.2 eV, extrapolated to zero. Slabs and gases were relaxed in r²SCAN+rVV10. RPBE and rev-vdW-DF2 are single points on the r²SCAN+rVV10 structures and lattice, and of those only rev-vdW-DF2 has dispersion. The cell keeps the untreated lattice, so a modified layer can be strained. Energies have no zero-point, thermal or spin–orbit terms, and none is a barrier. Each slab's energy had a search for lower electronic states, spin-polarised ones included. Each gas is the lowest of a few shapes, in each functional's own lowest spin, which needn't be the measured ground state.", "starting_surface": "W₆₀, over 84.8 Å². The slab was cut from the bulk crystal, with 5 atomic layers. The lowest 2 are held at the bulk's places.", "search": "Basin hopping with short anneals, on the learned potentials PET-MAD-XS and PET-MAD-S (1.6), which have no spin, tried 20,752 structures, with the added atoms on the surface, in its bonds and beneath it. From the lowest, 200 more were tried on another learned potential. In at least one round the lowest there didn't count, as part of its layer had come off or stood too high. The lowest structures on like materials, at a lower coverage (repeated at other sites) and with other added elements were also tried here, first on a learned potential. The surface's own atoms could move, but none was added or lost. A structure didn't count if a molecule had come off, if two like added atoms had bonded, if one lay among the held atoms, or if it stood over 6 Å above the starting top. As that limit had refused lower structures here, a last search of 4,555 more, and then on the other potential, allowed 9 Å. DFT calculated 27 of them and relaxed 9, with PET-MAD-S choosing the optimiser's steps. DFT ranked them without spin, apart from the few that had a search for lower states, and then tried 23 of the others again with spin. The lowest in this cell needn't be the real surface's form, nor one that it can reach.", "known_errors": "This kind's check against measurements passed for structures, and missed for energies and levels. In r²SCAN+rVV10, 25 bond lengths of adatoms on metals, Si and Ge were off by a mean 1.3% (0.03 Å), and the commonest site was right in all 30 layers, though for I on Ni(100) the lowest structure was a rebuilt one, and not the measured overlayer. It overbound H, O, Cl and I on metals by a mean 12% of the bond to the free atom (0.41 eV in 14 cases, against a mark of 8%), and by 28% in the four with a halogen. On those 14, rev-vdW-DF2 erred by 12% and RPBE by 5%. They take the lowest calculated coverage, which can be below the measured one. In r²SCAN+rVV10, eight changes of a work function, ionisation energy or electron affinity were off by a mean 38% (0.51 eV, against a mark of 25%), and 11 of 12 measured signs were right. The largest error was 87% (2.6 eV), for O on diamond, where the search found a rebuilt layer that the real surface needn't have. Against nine measured enthalpies of reactions among main-group gases, the bare electronic energies were off by a mean 2% (0.16 eV) in r²SCAN+rVV10, 8% in RPBE, 5% in rev-vdW-DF2 and 2% in HSE06. Against four of tungsten's fluorides, which also lack spin–orbit coupling, r²SCAN+rVV10 overbound by a mean 7% (0.9 eV). Removal energies haven't been checked against measurements, and aren't etch rates. They can jump by several eV between coverages, with how well the hole heals. Of about 1,600 whose remaining atoms another calculation also reached, a fifth were over 10% lower with the rest in its lowest known form. RPBE's removal energies can be far below the others'. In one test each on Si, TiN and HfO₂, relaxing the slabs in RPBE at its own volume raised them by 1, 5 and 19% (up to 0.65 eV), which closed under a fifth of that difference. A second search, twice as hard and from another seed, ended over 0.05 eV a cell above or below the first in 3 of 78 plain overlayers, and in 33 of 76 rebuilt layers. Those 33 differed by a median 3% of the mean reaction energy (0.04 eV), and four by over 10%. On the same structures and one k-point, VASP differed from our DFT code by a mean 0.7% in both 173 reaction energies (0.01 eV) and 100 removal energies (0.03 eV). Lower structures can still have been missed. A rebuilt layer's shift of levels depends on the structure that its search ended in, which all the methods share. In 76 such layers a second search moved it by a mean 22% (0.24 eV) in r²SCAN+rVV10, and by up to 2 eV, with a change of sign. It moved 78 plain overlayers' shifts by a mean 4%, and seven of those by 0.05 to 0.5 eV.", "doubts": ["Some of these results are doubtful; see the notes after them."], "lowest_structure_in_r²SCAN+rVV10": "Back bonds broken in the cell: 6. Added atoms that lie beneath a neighbour: 1. Atoms other than H, N, O, S and halogens that lie over 1.2 Å from the starting places that they best match: 1 W (up to 7.5 Å; 1 lifted by over 1.5 Å, and at most 5.3). DFT also reached a lower structure, which doesn't count, as WBr₅ had come off it. The lowest that doesn't count lies 0.07 eV a cell below this one (under 1% of the first reaction's size).", "reaction_energies_eV (negative is downhill)": [{"reaction": "1/2 Br₂(g) → Br(surface)", "mean_from_the_starting_surface": {"r²SCAN+rVV10": -1.81, "RPBE": -1.21, "rev-vdW-DF2": -1.63}, "methods_on_its_sign": "they agree", "mean_from_9_to_12_in_the_cell": {"r²SCAN+rVV10": -0.78, "RPBE": -0.89, "rev-vdW-DF2": -0.68}}, {"reaction": "Br(g) → Br(surface)", "mean_from_the_starting_surface": {"r²SCAN+rVV10": -2.98, "RPBE": -2.32, "rev-vdW-DF2": -2.87}, "methods_on_its_sign": "they agree"}, {"reaction": "HBr(g) → Br(surface) + 1/2 H₂(g)", "mean_from_the_starting_surface": {"r²SCAN+rVV10": -1.29, "RPBE": -0.73, "rev-vdW-DF2": -1.19}, "methods_on_its_sign": "they agree"}], "taking_off_an_atom": {"about": "The energy to take one atom of the surface into the gas, alone or with ligands from within 5 Å. PET-MAD-S ranked up to 12 unlike atoms that have enough within that reach, mostly with only their own and the nearest others, and DFT relaxed what the easiest of those left behind. That had no further search, so each value is an upper bound on its reaction's energy in this cell. A lone atom was taken from a modified site. Bonds and moves are net changes, since a like atom can drop into the hole. Only these products were tried.", "from_this_surface": [{"leaves_as": "WBr₅(g)", "its_unpaired_electrons_in_r²SCAN+rVV10": 1, "energy_eV": {"r²SCAN+rVV10": 0.71, "RPBE": -0.57, "rev-vdW-DF2": 0.64}, "methods_on_the_sign": "they disagree, though the two with dispersion agree", "bonds_cut": {"W–Br": 1}, "its_ligands": "It had 5 of its 5 ligands already.", "atoms_tried": 1, "largest_move_of_the_rest_Å": 0.06}], "from_the_starting_surface": [{"leaves_as": "W(g)", "its_unpaired_electrons_in_r²SCAN+rVV10": 6, "energy_eV": {"r²SCAN+rVV10": 10.45, "RPBE": 9.5, "rev-vdW-DF2": 10.59}, "methods_on_the_sign": "they agree", "bonds_cut": {"W–W": 6}, "atoms_tried": 1, "largest_move_of_the_rest_Å": 0.06}], "gave_no_value": ["WBr₄"]}, "the_modified_layer": {"about": "All in r²SCAN+rVV10, as means over each group. For the surface's own atoms, two numbers are the values before and after the modification. Bonds are judged by distance. A back bond joins two of the starting surface's atoms, other than H and terminal groups, and counts as broken once it's 25% longer or another atom has gone into it. ICOHP (more negative for a stronger covalent bond, and not a bond energy) and the bond order ICOBI come from our DFT code's own, still provisional projection, and compare only between bonds of the same elements. Bader's charges are left out where their basins are in doubt. Löwdin's depend on the projection, and show only trends.", "added_atoms": [{"atoms": "6 Br, bonded to 3 W", "height_over_those_Å": 2.0, "Bader_charge_e": -0.48, "Löwdin_charge_e": -0.09, "Br–W": {"length_Å": 2.697, "range_Å": [2.5, 2.94], "ICOHP_eV": -2.07, "ICOBI": 0.32}}, {"atoms": "5 Br, bonded to 1 W", "height_over_those_Å": 0.29, "Bader_charge_e": -0.43, "Löwdin_charge_e": -0.22, "Br–W": {"length_Å": 2.462, "range_Å": [2.39, 2.48], "ICOHP_eV": -4.23, "ICOBI": 0.9}}, {"atoms": "1 Br, bonded to 2 W, with at least one of those over 0.6 Å above it", "height_over_those_Å": -0.12, "Bader_charge_e": -0.53, "Löwdin_charge_e": -0.24, "Br–W": {"length_Å": 2.645, "range_Å": [2.52, 2.77], "ICOHP_eV": -2.56, "ICOBI": 0.38}}], "lowest_and_highest_added_atom_over_the_starting_top_Å": [1.88, 7.71], "mean_distance_to_the_nearest_like_added_atom_Å": {"Br": 3.43}, "the_surface's_atoms": [{"atoms": "5 W, bonded to 1 Br of the added atoms", "rise_Å": -0.07, "Bader_charge_e": [-0.07, 0.2], "change_of_Löwdin_charge_e": 0.09, "back_bonds_an_atom": {"before": 6.0, "kept": 6.0}, "kept_back_bonds": {"to": "W", "length_Å": [2.717, 2.699], "ICOHP_eV": [-2.6, -2.6], "ICOBI": [0.621, 0.602]}}, {"atoms": "4 W, bonded to 2 Br of the added atoms", "rise_Å": 0.02, "Bader_charge_e": [-0.07, 0.28], "change_of_Löwdin_charge_e": 0.11, "back_bonds_an_atom": {"before": 6.0, "kept": 5.5, "broken": 0.5}, "kept_back_bonds": {"to": "W", "length_Å": [2.716, 2.731], "ICOHP_eV": [-2.6, -2.45], "ICOBI": [0.623, 0.585]}}, {"atoms": "2 W, bonded to 3 Br of the added atoms", "rise_Å": 0.18, "Bader_charge_e": [-0.07, 0.36], "change_of_Löwdin_charge_e": 0.1, "back_bonds_an_atom": {"before": 6.0, "kept": 5.0, "broken": 1.0}, "kept_back_bonds": {"to": "W", "length_Å": [2.714, 2.786], "ICOHP_eV": [-2.6, -2.22], "ICOBI": [0.624, 0.548]}}, {"atoms": "1 lifted W, bonded to 6 Br of the added atoms", "rise_Å": 5.33, "Bader_charge_e": [-0.07, 1.91], "change_of_Löwdin_charge_e": 0.87, "size_of_the_Hirshfeld_moment_μB": [0, 0.91], "back_bonds_an_atom": {"before": 6.0, "kept": 0.0, "broken": 6.0}}], "broken_back_bonds_in_the_cell": 6, "the_cell's_net_and_summed_absolute_moments_μB": {"after": [1.13, 1.2]}}, "levels_eV": {"work_function_before_and_after": {"r²SCAN+rVV10": [4.93, 5.63], "RPBE": [4.64, 5.25], "rev-vdW-DF2": [5.0, 5.44]}, "its_change": {"r²SCAN+rVV10": 0.7, "RPBE": 0.61, "rev-vdW-DF2": 0.44}}, "other_structures": {"others_that_r²SCAN+rVV10_relaxed_to_within_0.01_to_0.2_eV_a_cell": 0, "some_with_other_sites_or_bonds (which needn't be the next lowest)": [{"r²SCAN+rVV10_energy_above_this_one_eV_a_cell": 1.47, "added_atoms": "5 Br bonded to 3 W; 4 Br bonded to 1 W; 2 Br bonded to 3 W, with at least one of those over 0.6 Å above it; 1 Br bonded to 2 W, with at least one of those over 0.6 Å above it. Broken bonds of the surface's own: 6."}, {"r²SCAN+rVV10_energy_above_this_one_eV_a_cell": 1.79, "added_atoms": "5 Br bonded to 1 W; 5 Br bonded to 3 W; 1 Br bonded to 2 W, with at least one of those over 0.6 Å above it; 1 Br bonded to 3 W, with at least one of those over 0.6 Å above it. Broken bonds of the surface's own: 6."}]}, "structure": {"about": "Relaxed in r²SCAN+rVV10, in Cartesian Å, and without its 36 deepest atoms.", "cell": [[10.485, 0.0, 0.0], [-3.813, 8.088, 0.0], [0.0, 0.0, 28.0]], "added": ["Br 4.29 2.04 18.59", "Br 5.93 0.18 15.98", "Br 2.65 3.88 15.97", "Br 2.43 0.40 15.96", "Br 6.13 3.66 15.95", "Br 4.28 2.02 13.43", "Br 0.64 6.36 13.03", "Br 4.12 5.77 13.03", "Br -3.40 7.60 12.98", "Br 8.17 4.53 12.98", "Br 7.98 1.23 12.76", "Br 0.59 2.81 12.76"], "others": ["W 4.28 2.03 16.20", "W 5.17 7.38 11.06", "W -0.40 4.75 11.06", "W 7.63 6.07 10.91", "W 4.29 2.02 10.91", "W 2.38 6.07 10.90", "W 7.17 3.35 10.89", "W 1.41 0.70 10.89", "W 4.82 4.66 10.80", "W -0.06 7.48 10.80", "W 6.59 0.66 10.76", "W 1.99 3.38 10.76", "W -0.02 0.04 8.77", "W 8.59 4.01 8.77", "W 6.22 5.41 8.74", "W -1.45 6.72 8.74", "W 8.10 1.34 8.72", "W 0.48 2.71 8.72", "W 3.82 6.74 8.71", "W 0.95 5.40 8.71", "W 2.86 1.36 8.66", "W 5.72 2.69 8.66", "W 3.38 4.06 8.66", "W 1.39 8.07 8.66"]}, "notes_on_the_results": {"doubts": ["In RPBE the program warned of: density in vacuum.", "In rev-vdW-DF2 the program warned of: density in vacuum."]}, "run_times": ["r²SCAN+rVV10 relaxation of the starting surface in our DFT code, with other functionals' single points (60 atoms): 1,754 s on 16 vCPUs (AMD EPYC).", "r²SCAN+rVV10 relaxations of a gas in our DFT code, with other functionals' single points, 6 runs (1 to 6 atoms): 29 to 873 s each on 8 vCPUs (AMD EPYC).", "relaxations with the treatment undone, on the learned potential PET-MAD-S (1.6): 19 s on 32 vCPUs (AMD EPYC 9755).", "r²SCAN+rVV10 relaxations of the surfaces that products leave behind, in our DFT code, with other functionals' single points, 3 runs (59 to 67 atoms): 582 to 1,579 s each on 32 vCPUs (AMD EPYC, AMD EPYC 9755).", "basin hopping on the learned potentials PET-MAD-XS and PET-MAD-S (1.6), 3 runs (72 atoms): 836 to 2,548 s each on 16 vCPUs (AMD EPYC).", "random changes to structures, with no calculation, 3 runs: 6 to 8 s each on 4 vCPUs (AMD EPYC, Intel Xeon).", "relaxations with a learned potential, and not DFT, 7 runs (72 atoms): 1 to 32 s each on one shared H100.", "r²SCAN+rVV10 relaxations of a coverage's candidates in our DFT code, with other functionals' single points, 4 runs (72 atoms): 3,566 to 17,552 s each on 32 vCPUs (AMD EPYC, AMD EPYC 9755, Intel Xeon).", "r²SCAN+rVV10 relaxations of a coverage's candidates in our DFT code, with other functionals' single points (72 atoms): 3,533 s on 60 vCPUs (AMD EPYC)."]}